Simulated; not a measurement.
{"formula": "Eu2O3", "space_group": "C2/m", "property": "phonon spectrum", "method": {"name": "harmonic phonons by finite displacements in r²SCAN", "program": "The DFT code for the forces and phonopy 4.13 for the interpolation, with our own scripts for the force constants and sums", "known_error": "In our tests on crystals that r²SCAN makes magnetic metals, the highest optical frequency at Γ, without any longitudinal shift, was typically 4% from the measured one and at worst 19% (12 crystals), but it gave a stable ferromagnet (hcp Co) a large imaginary mode in two programs."}, "notes": ["The force constants are from frozen waves at 6 distinct wavevectors, on a superlattice that is at least 7 Å across.", "The electrons are smeared by 0.15 eV, which weakens any anomaly that comes from the Fermi surface.", "On a superlattice under 10 Å across the displacements may be off by 5% or more, since it has few of the long waves on which they rest.", "The sums over the modes are given whether or not the crystal survives to each temperature, and leave out anharmonicity, thermal expansion, the electrons' part and the spins' part.", "The k-points can move a metal's low modes far: in our tests a denser mesh raised one by half in one metal, and made a large imaginary one real in another.", "An instability that the Fermi surface causes between the calculated wavevectors could be missed, as could a weak one to a uniform strain.", "The Debye temperature is that of a Debye spectrum with the same mean frequency, and can lie far from the usual one, which rests on the sound waves.", "The dispersion's lines are in the reciprocal axes of the conventional cell, and run from Γ up to the wave that doubles the primitive cell. A point with * is interpolated, which is least sure for the lowest branches, and can make a real mode imaginary. On a superlattice under 10 Å across, a low mode with * can be off by half or more, as one was in our test of HfVGe.", "Wavevectors q are in the reciprocal axes of the conventional cell.", "The remaining notes are on the crystal's structure and ground state.", "A real form can lie above another if it is made at high pressure or temperature. DFT can also misrank two forms, as r²SCAN puts rutile above anatase, and hcp Co above bcc.", "r²SCAN puts Eu's filled 4f levels too high, which narrows the gap of a compound of divalent Eu or closes it, and its volume can be 5% too small. It also binds trivalent Eu too weakly, by about 0.6 eV for each Eu atom beyond its usual error, in our test against measurement.", "Beside the open 4f shell of trivalent Ce, Eu or Yb, the gap in r²SCAN usually opens at the 4f levels, and was 4 to 8 times too narrow in our tests on five oxides.", "r²SCAN can choose the wrong magnetic order, or give one to a crystal that really has none."], "caution": "Some of these results are doubtful; see the notes after them.", "values": {"has_imaginary_modes": false, "highest_frequency_cm-1": 515, "optical_frequencies_at_gamma_cm-1": [62, 75, 76, 81, 95, 105, 108, 109, 112, 118, 134, 138, 166, 169, 194, 207, 219, 232, 242, 246, 250, 266, 279, 281, 327, 336, 339, 360, 363, 369, 381, 383, 389, 393, 397, 417, 431, 452, 465, 479, 493, 511], "frequencies_at_zone_boundary_cm-1": {"q = (1/2, 1/2, 1/2)": [36, 72, 86, 88, 92, 101, 114, 114, 128, 140, 144, 149, 155, 168, 174, 189, 195, 199, 202, 211, 237, 256, 259, 264, 271, 277, 299, 309, 320, 323, 347, 349, 363, 367, 385, 386, 409, 412, 425, 455, 463, 471, 476, 499, 505], "q = (1/2, 1/2, 0)": [38, 66, 87, 93, 101, 102, 104, 117, 119, 124, 145, 146, 164, 170, 179, 184, 186, 197, 205, 219, 236, 252, 252, 266, 273, 283, 293, 311, 322, 323, 348, 350, 367, 376, 383, 387, 408, 414, 416, 453, 464, 472, 472, 496, 512], "q = (0, 0, 1/2)": [40, 40, 44, 51, 84, 90, 93, 94, 104, 105, 109, 114, 120, 125, 128, 136, 175, 196, 209, 224, 231, 247, 264, 265, 274, 278, 283, 319, 335, 359, 363, 366, 366, 377, 384, 387, 392, 398, 408, 428, 431, 467, 473, 504, 508], "q = (1, 0, 0)": [52, 56, 67, 70, 73, 78, 84, 88, 100, 101, 106, 118, 122, 124, 157, 164, 179, 188, 207, 215, 233, 250, 259, 264, 274, 277, 289, 328, 329, 350, 351, 369, 380, 388, 390, 392, 401, 402, 414, 420, 426, 464, 471, 505, 509], "q = (1, 0, 1/2)": [56, 71, 72, 72, 76, 77, 80, 83, 97, 112, 115, 116, 119, 125, 146, 148, 187, 189, 200, 231, 233, 248, 259, 267, 283, 284, 308, 332, 335, 348, 348, 370, 371, 373, 388, 393, 395, 401, 402, 431, 435, 452, 478, 498, 515]}, "dispersion_cm-1": {"(ζ, 0, 0)": {"ζ = 0": [0, 0, 0, 62, 75, 76, 81, 95, 105, 108, 109, 112, 118, 134, 138, 166, 169, 194, 207, 219, 232, 242, 246, 250, 266, 279, 281, 327, 336, 339, 360, 363, 369, 381, 383, 389, 393, 397, 417, 431, 452, 465, 479, 493, 511], "ζ = 1/2*": [28, 39, 51, 60, 76, 79, 82, 91, 96, 104, 108, 116, 122, 137, 150, 163, 171, 198, 200, 219, 233, 249, 254, 255, 268, 277, 285, 326, 333, 344, 356, 367, 370, 386, 387, 392, 393, 400, 414, 422, 446, 465, 475, 498, 511], "ζ = 1": [52, 56, 67, 70, 73, 78, 84, 88, 100, 101, 106, 118, 122, 124, 157, 164, 179, 188, 207, 215, 233, 250, 259, 264, 274, 277, 289, 328, 329, 350, 351, 369, 380, 388, 390, 392, 401, 402, 414, 420, 426, 464, 471, 505, 509]}, "(0, ζ, 0)": {"ζ = 0": [0, 0, 0, 62, 75, 76, 81, 95, 105, 108, 109, 112, 118, 134, 138, 166, 169, 194, 207, 219, 232, 242, 246, 250, 266, 279, 281, 327, 336, 339, 360, 363, 369, 381, 383, 389, 393, 397, 417, 431, 452, 465, 479, 493, 511], "ζ = 1/2*": [37, 73, 81, 91, 95, 104, 106, 115, 122, 133, 135, 145, 165, 176, 177, 183, 187, 196, 204, 219, 236, 253, 254, 262, 274, 281, 296, 309, 317, 325, 347, 356, 368, 375, 382, 382, 409, 415, 424, 441, 465, 470, 475, 500, 509], "ζ = 1": [52, 56, 67, 70, 73, 78, 84, 88, 100, 101, 106, 118, 122, 124, 157, 164, 179, 188, 207, 215, 233, 250, 259, 264, 274, 277, 289, 328, 329, 350, 351, 369, 380, 388, 390, 392, 401, 402, 414, 420, 426, 464, 471, 505, 509]}, "(0, 0, ζ)": {"ζ = 0": [0, 0, 0, 62, 75, 76, 81, 95, 105, 108, 109, 112, 118, 134, 138, 166, 169, 194, 207, 219, 232, 242, 246, 250, 266, 279, 281, 327, 336, 339, 360, 363, 369, 381, 383, 389, 393, 397, 417, 431, 452, 465, 479, 493, 511], "ζ = 1/4*": [20, 25, 52, 59, 63, 83, 88, 92, 106, 107, 109, 115, 116, 130, 137, 150, 174, 192, 213, 219, 232, 245, 252, 262, 270, 278, 282, 323, 335, 343, 361, 364, 368, 383, 384, 387, 393, 397, 413, 429, 446, 465, 474, 499, 510], "ζ = 1/2": [40, 40, 44, 51, 84, 90, 93, 94, 104, 105, 109, 114, 120, 125, 128, 136, 175, 196, 209, 224, 231, 247, 264, 265, 274, 278, 283, 319, 335, 359, 363, 366, 366, 377, 384, 387, 392, 398, 408, 428, 431, 467, 473, 504, 508]}}, "density_of_states": {"bin_width_cm-1": 40, "percent_of_modes": [1, 7, 13, 10, 9, 5, 10, 6, 8, 11, 7, 7, 4]}, "mean_frequency_cm-1": 259, "mean_frequency_by_element_cm-1": {"Eu": 135, "O": 342}, "debye_temperature_of_the_mean_frequency_K": 498, "widest_gap_cm-1": 0, "zero_point_energy_meV_per_atom": 48.2, "vibrational_free_energy_meV_per_atom": {"50 K": 48, "100 K": 45, "200 K": 32, "298 K": 10, "600 K": -99, "1000 K": -300}, "vibrational_entropy_J_per_K_mol_atoms": {"50 K": 2.5, "100 K": 7.7, "200 K": 17.8, "298 K": 25.8, "600 K": 41.8, "1000 K": 54.2}, "isochoric_heat_capacity_J_per_K_mol_atoms": {"50 K": 4.7, "100 K": 10.8, "200 K": 18.3, "298 K": 21.4, "600 K": 24.0, "1000 K": 24.6}, "isochoric_specific_heat_at_298_K_J_per_g_K": 0.304, "mean_on_site_force_constant_N_per_m": {"Eu": 206, "O": 120}, "rms_displacement_along_one_axis_at_298_K_Å": {"Eu": 0.077, "O": 0.1}, "rms_displacement_along_one_axis_at_0_K_Å": {"Eu": 0.033, "O": 0.061}, "rms_displacement_by_axis_at_298_K_Å": {"Eu": {"a": 0.084, "b": 0.069, "c": 0.08}, "O": {"a": 0.113, "b": 0.089, "c": 0.101}}}, "measured": ["The measured heat capacity is 24.47 J/(K·mol of atoms), at 298 K (assessed by Konings et al., Journal of Physical and Chemical Reference Data, 2014).", "The measured highest Raman-active phonon that isn't an LO mode is 579 cm⁻¹, at room temperature, by Raman scattering, on a single crystal (quoted by Łażewski et al., Inorganic Chemistry, 2021).", "A measured heat capacity is at constant pressure, and so tends to lie above one at constant volume. It also includes any share of the spins and of the conduction electrons.", "A measured frequency includes anharmonicity, which a harmonic one leaves out, and a mode that the measurement doesn't see can lie higher.", "Measured: heat capacity 122.2 J/(mol K) (monoclinic, 298 K).", "Measured: heat capacity 29.2 cal/(mol K) (monoclinic, 298 K).", "Measured: heat capacity 29.2 cal/(mol K), or 24.4 J/(K·mol of atoms) (monoclinic, 298 K).", "Measured: highest zone-centre phonon 579 cm⁻¹ (single crystal, Raman scattering).", "Measured: standard entropy 146 J/(mol K) (monoclinic, 298 K)."], "structure": {"cell": {"a": 13.88, "b": 3.648, "c": 8.786, "beta": 99.49}, "sites": [["Eu", "4i", 0.1371, 0, 0.4911], ["Eu", "4i", 0.186, 0, 0.1356], ["Eu", "4i", 0.4656, 0, 0.1902], ["O", "2a", 0, 0, 0], ["O", "4i", 0.0256, 0, 0.6571], ["O", "4i", 0.2983, 0, 0.3696], ["O", "4i", 0.3251, 0, 0.0252], ["O", "4i", 0.3704, 0, 0.7107]], "relaxed_in": "r²SCAN", "starting_structure": "a calculated one from the Materials Project"}, "ground_state": {"method": "r²SCAN", "program": "dft", "energy_above_hull_meV_per_atom": 28, "magnetic_order": "ferromagnetic"}, "notes_on_the_results": {"notes": ["The zone's boundary is listed only where a wave doubles the cell. The softest mode there has 82% of its kinetic energy on Eu and 18% on O. O moves furthest.", "The spectrum has no gap wider than 6 cm⁻¹.", "It's calculated as a metal, without LO–TO splitting, so if the real crystal has a gap, the top of each band of modes may be too low.", "The forces are those of its calculated ferromagnetic order at 0 K.", "The remaining notes are on the crystal's structure and ground state.", "The crystal lies 28 meV per atom above another structure of this formula, a measured one (COD 2300536) in space group Ia-3.", "Its Eu has a moment of about 6 μB, which marks it as trivalent, or nearly so. The real trivalent ion has no moment in its ground state, since its orbital moment, which is left out here, cancels its spin. r²SCAN also puts its one empty majority-spin 4f level at or just above the Fermi level, which closes any real gap or makes it far too narrow."]}, "run_times": {"this_property": ["r²SCAN single point, 133 runs (spin-polarised): from 48 s (15 atoms, 240 k-points) to 7.6 min (30 atoms, 120 k-points) on 16 vCPUs (Intel Xeon), summing to 7.6 h.", "phonopy, phonon spectrum and thermal properties from given force constants (15 atoms): 3 s on 4 vCPUs (AMD EPYC).", "phonopy, phonon density of states from given force constants (15 atoms): 2 s on 4 vCPUs (AMD EPYC).", "phonopy, phonon dispersion from given force constants (15 atoms): 1 s on 4 vCPUs (AMD EPYC).", "Together these used 121 vCPU-hours."]}}